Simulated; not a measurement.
{"formula": "C2H10ClN2O2P", "space_group": "P2_1", "property": "Bader charges", "method": {"name": "r²SCAN+rVV10, with Bader's analysis of the density", "program": "our DFT code", "known_error": "In our tests on over 100 crystals, our DFT code's and VASP's mean charges of an element differed by 0.01 e in the median, and by about 0.3 e at most, in perchlorates, where our DFT code's match a calculation with all the electrons."}, "notes": ["Sites are numbered by element in the order of the structure's list, and are given only where an element's atoms differ by 0.05 e or more.", "A Bader charge is not an oxidation state: in a salt it's usually smaller, and in an alloy it also counts how the atoms share the space.", "Our own script averages the atoms' charges, and gives any maximum of the density on a bond between two like atoms of a non-metal or metalloid to those atoms.", "The remaining notes are on the crystal's structure and ground state.", "In a crystal of molecules, the gap in r²SCAN+rVV10 was typically 35 to 45% narrower than by G₀W₀ in our tests."], "values": {"mean_charges_e": {"C": -0.35, "H": 0.34, "P": 3.46, "O": -1.53, "N": -1.16, "Cl": -0.77}, "charges_of_unlike_sites_e": {"H1": 0.09, "H2": 0.47, "H3": 0.08, "H4": 0.53, "H5": 0.49, "H6": 0.09, "H7": 0.12, "H8": 0.51, "H9": 0.49, "H10": 0.51}, "mean_basin_volumes_Å3": {"C": 9.9, "H": 3.7, "P": 4.1, "O": 16.4, "N": 12.6, "Cl": 34.1}}, "structure": {"cell": {"a": 4.925, "b": 7.549, "c": 8.3, "beta": 94.92}, "sites": [["C", "2a", 0.1198, 0, 0.2765], ["C", "2a", 0.1798, 0.3788, 0.2945], ["H", "2a", -0.0322, 0.8968, 0.2889], ["H", "2a", 0.051, 0.5555, 0.1167], ["H", "2a", 0.1105, 0.0415, 0.1505], ["H", "2a", 0.154, 0.0452, 0.7299], ["H", "2a", 0.1685, 0.8838, 0.8735], ["H", "2a", 0.2747, 0.4757, 0.3792], ["H", "2a", 0.3344, 0.3345, 0.2167], ["H", "2a", 0.3869, 0.8454, 0.4245], ["H", "2a", 0.4489, 0.8437, 0.2296], ["H", "2a", 0.4631, 0.5237, 0.6533], ["P", "2a", 0.0513, 0.19, 0.4042], ["O", "2a", 0.2206, 0.1704, 0.5629], ["O", "2a", 0.2536, 0.7087, 0.5938], ["N", "2a", 0.0411, 0.9708, 0.8062], ["N", "2a", 0.3929, 0.9239, 0.3226], ["Cl", "2a", 0.4002, 0.6797, 0.0141]], "relaxed_in": "r²SCAN+rVV10", "starting_structure": "a measured one from the Crystallography Open Database"}, "ground_state": {"method": "r²SCAN+rVV10", "program": "our DFT code", "energy_above_hull_meV_per_atom": 89, "magnetic_order": "none"}, "run_times": {"this_property": ["Our DFT code, r²SCAN+rVV10 single point with Bader charges (36 atoms, 128 k-points): 21 s on 16 vCPUs (AMD EPYC)."]}}